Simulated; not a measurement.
{"formula": "ZrPdAl2", "space_group": "Pnma", "property": "Bader charges", "method": {"name": "r²SCAN, with Bader's analysis of the density", "program": "our DFT code", "known_error": "In our tests on over 100 crystals, our DFT code's and VASP's mean charges of an element differed by 0.01 e in the median, and by about 0.3 e at most, in perchlorates, where our DFT code's match a calculation with all the electrons."}, "notes": ["Sites are numbered by element in the order of the structure's list, and are given only where an element's atoms differ by 0.05 e or more.", "A Bader charge is not an oxidation state: in a salt it's usually smaller, and in an alloy it also counts how the atoms share the space.", "Our own script averages the atoms' charges, and gives any maximum of the density on a bond between two like atoms of a non-metal or metalloid to those atoms.", "Electrons between the atoms, as in an electride, count as an atom's unless the density has a maximum there."], "structure": {"cell": {"a": 6.468, "b": 4.204, "c": 9.964}, "sites": [["Zr", "4c", 0.2413, 0.25, 0.1724], ["Pd", "4c", 0.438, 0.25, 0.9031], ["Al", "4c", 0.0639, 0.25, 0.8367], ["Al", "4c", 0.2756, 0.25, 0.4617]], "relaxed_in": "r²SCAN", "starting_structure": "a calculated one from the Alexandria database"}, "values": {"mean_charges_e": {"Zr": 1.37, "Pd": -2.41, "Al": 0.52}, "charges_of_unlike_sites_e": {"Al1": 0.37, "Al2": 0.66}, "mean_basin_volumes_Å3": {"Zr": 15.7, "Pd": 25.6, "Al": 13.2}}, "ground_state": {"method": "r²SCAN", "program": "our DFT code", "energy_above_hull_meV_per_atom": 50, "magnetic_order": "none"}, "notes_on_the_results": {"notes": ["The remaining notes are on the crystal's structure and ground state.", "Another structure of this formula, one from Alexandria in space group Cmcm, lies 15 meV per atom below the crystal."]}, "run_times": {"this_property": ["Our DFT code, r²SCAN single point with Bader charges (16 atoms, 324 k-points): 47 s on 16 vCPUs (Intel Xeon)."]}}